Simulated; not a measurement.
{"formula": "K3Cd2PdF9", "space_group": "P-3m1", "property": "band gap", "method": {"name": "HSE06, without phonons or spin–orbit coupling", "program": "dft", "known_error": "In our one test on a magnet of a 4d or 5d metal HSE06's gap was about 2 eV wider than the measured one, and in 44 magnetic insulators of 3d metals it missed by 0.7 eV on average."}, "notes": ["Whether the gap is direct is judged in the zone of the magnetic cell, which is twice as large as the crystal's primitive cell and folds its bands.", "Excitations within a partly filled d shell can absorb light far below this gap.", "The remaining notes are on the crystal's structure and ground state.", "r²SCAN can choose the wrong magnetic order, or give one to a crystal that really has none."], "caution": "The crystal's structure or ground state is in some doubt; see the notes after the results.", "structure": {"cell": {"a": 6.152, "c": 7.55}, "sites": [["K", "1a", 0, 0, 0], ["K", "2d", "1/3", "2/3", 0.3434], ["Cd", "2d", "1/3", "2/3", 0.8319], ["Pd", "1b", 0, 0, 0.5], ["F", "3e", 0.5, 0, 0], ["F", "6i", 0.1661, 0.8339, 0.6626]], "relaxed_in": "r²SCAN", "starting_structure": "a calculated one from the Alexandria database"}, "values": {"band_gap_eV": 3.67, "gap_type": "indirect", "least_direct_gap_eV": 3.82}, "ground_state": {"method": "r²SCAN", "program": "dft", "energy_above_hull_meV_per_atom": 36, "band_gap_eV": 1.98, "magnetic_order": "antiferromagnetic"}, "notes_on_the_results": {"notes": ["The remaining notes are on the crystal's structure and ground state.", "A non-collinear magnetic order, of which none was calculated, is likely to be lower."]}, "run_times": {"this_property": ["HSE06 single point with band energies, 2 runs (30 atoms, 18 k-points, spin-polarised): 64 s (bands at 1 k-point) and 4.4 min (bands at 9 k-points) on 16 vCPUs (Intel Xeon)."]}}